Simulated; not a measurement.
{"material": "amorphous Al₅₃Si₄₇ oxynitride with 15% N", "family": "amorphous high-κ oxides", "design": {"base": "Al", "second": "Si", "second_percent": 47, "third": null, "third_percent": 0, "fourth": null, "fourth_percent": 0, "nitrogen": 15}, "nominal_atomic_percent": {"Al": 20.28, "N": 9.26, "O": 52.48, "Si": 17.98}, "method": "The learned potential PET-MAD-S 1.6 cooled 6 melts of about 101 atoms (starting temperature 3900 to 4400 K) at 86 to 96 K/ps, with its pressure corrected to DFT's, to 45% of their starting temperature, and then to 300 K in a few ps. r²SCAN+rVV10 then relaxed each glass's atoms and volume at 0 K. Springs kept the hot anions from pairing. So fast a quench leaves more disorder than a real glass has, and the composition may really crystallise or unmix. VASP then calculated the cells in r²SCAN+rVV10 at one k-point, without spin. A cell counts as relaxed if no force is over 0.15 eV/Å. A learned potential proposes how the ions follow a strain or a field, and directions in which it slides are pinned. That can leave one cell's modulus a fifth too high. The moduli are Voigt's averages, an upper bound. Neighbours are counted within 1.32 times the cation's usual distance to its three nearest anions, and their means are over the cations. The mean bond length averages each kind of bond's median. The formation energy is from the elements' crystals and molecules, whose runs had their own cutoff and k-meshes, with no correction. The electrons' responses are plain r²SCAN's. The spectrum is of independent electrons on a finer mesh, with the empty bands raised by HSE06's shift. Tauc's line is fitted where α is 30,000 to 200,000 per cm, and no gap is given where it ends well below the cells' lowest transitions. The index is at 633 nm, from ε∞ in a finite field, with that spectrum's dispersion.", "check_against_measurements": {"summary": "Against measurements on dense films and bulk glasses of oxides and oxynitrides, this method's mean error, and its root-mean-square error in a change, were: density 1% low and 5% (45 cases); Young's modulus 18% low and 21% (29 cases); index 1% high and 3% (34 cases); dielectric constant κ 3% low and 37% (76 cases); Tauc gap 13% low and 23% (31 cases, and 1 with no value). Over amorphous materials of all sorts, they were 1% high and 2% for 50 bond lengths, and 1% high and 13% for 53 coordination numbers. No formation energy or thermal conductivity was compared.", "properties": {"density": {"bar": "met", "least_change_taken_as_resolved": "12%"}, "Young's modulus": {"bar": "missed, with an error in a change of 21% (23% among films), against a bar of 11% and 64% for predicting no change", "least_change_taken_as_resolved": "26%"}, "refractive index": {"bar": "missed, with an error in a change of 4.1% among films, against a bar of 3.5% and 19% for predicting no change", "least_change_taken_as_resolved": "7%"}, "dielectric constant κ": {"bar": "missed, with an error in a change of 37% (45% among films), against a bar of 15% and 90% for predicting no change", "least_change_taken_as_resolved": "57%"}, "Tauc gap": {"bar": "missed, with an error in a change of 23%, against a bar of 9% and 39% for predicting no change", "least_change_taken_as_resolved": "26%"}, "mean bond length": {"bar": "missed, with an error in a change of 2.7% among films, against a bar of 2% and 22% for predicting no change", "least_change_taken_as_resolved": "4%"}, "mean coordination number": {"bar": "missed, with an error in a change of 13% (15% among films), against a bar of 10% and 69% for predicting no change", "least_change_taken_as_resolved": "17%"}}}, "density_g_per_cm3": {"mean": 2.817, "standard_error": 0.043, "cells": 6}, "youngs_modulus_gpa": {"mean": 130.946, "standard_error": 5.062, "cells": 6}, "refractive_index": {"mean": 1.666, "standard_error": 0.013, "cells": 4}, "static_dielectric_constant": {"mean": 7.01, "standard_error": 0.177, "cells": 4}, "tauc_gap_ev": {"mean": 5.646, "standard_error": 0.068, "cells": 4}, "mean_coordination": {"mean": 4.247, "standard_error": 0.029, "cells": 6}, "mean_bond_length_angstrom": {"mean": 1.748, "standard_error": 0.003, "cells": 6}, "formation_energy_ev_per_atom": {"mean": -2.742, "standard_error": 0.011, "cells": 6}, "reuss_lower_bound_on_youngs_modulus_gpa": 122.853, "neighbours": {"Al": {"N": {"number": 0.639, "median_distance_angstrom": 1.882}, "O": {"number": 3.82, "median_distance_angstrom": 1.817}}, "N": {"Al": {"number": 1.393, "median_distance_angstrom": 1.882}, "Si": {"number": 1.821, "median_distance_angstrom": 1.713}}, "O": {"Al": {"number": 1.47, "median_distance_angstrom": 1.817}, "Si": {"number": 1.057, "median_distance_angstrom": 1.629}}, "Si": {"N": {"number": 0.936, "median_distance_angstrom": 1.713}, "O": {"number": 3.073, "median_distance_angstrom": 1.629}}}, "spectrum": {"note": "Near and below the gap it includes the defect states that so fast a quench leaves.", "photon_energy_ev": [4.6, 5.1, 5.6, 6.1, 6.6, 7.1, 7.6, 8.1, 8.6], "epsilon_2": [0.003, 0.018, 0.038, 0.077, 0.206, 0.381, 0.597, 0.877, 1.175]}, "notes_on_the_results": {"remarks": ["HSE06's highest filled and lowest empty levels at Γ, which may be a defect's, lie 4.54, 4.94, 4.27, 4.63 eV apart in the cells. It puts the six levels on each side of the gap 1.01 eV further apart, on average, than r²SCAN does.", "Tauc's line is fitted to the cells' mean r²SCAN spectrum of independent electrons, raised by that much, where α is 30,000 to 200,000 cm⁻¹. α first reaches 10,000 cm⁻¹ at 5.95 eV and 100,000 cm⁻¹ at 7.45 eV.", "The cells' own indices are 1.659, 1.632, 1.680, 1.691, and those cells' mean density is 2.845 g/cm³."]}, "run_times": ["melt and quench on the learned potential PET-MAD-S 1.6 (with VASP's single points, to correct its pressure), 6 runs (97 to 102 atoms): 3,595 to 14,455 s each on 4 vCPUs (AMD EPYC, Intel Xeon).", "r²SCAN+rVV10 relaxation in VASP, 6 runs (97 to 102 atoms): 211 to 475 s each on 16 vCPUs (AMD EPYC, Intel Xeon).", "r²SCAN response to a field in VASP, 4 runs (99 to 102 atoms): 532 to 2,235 s each on 16 vCPUs (AMD EPYC, Intel Xeon).", "r²SCAN+rVV10 force constants in VASP, 4 runs (99 to 102 atoms): 295 to 705 s each on 16 vCPUs (AMD EPYC, Intel Xeon).", "r²SCAN+rVV10 elastic constants in VASP, 6 runs (97 to 102 atoms): 428 to 871 s each on 16 vCPUs (AMD EPYC, Intel Xeon).", "HSE06 levels in VASP, 4 runs (99 to 102 atoms): 140 to 185 s each on 16 vCPUs (AMD EPYC).", "r²SCAN optical spectrum in VASP, 4 runs (99 to 102 atoms): 440 to 639 s each on 16 vCPUs (AMD EPYC).", "r²SCAN response to a field in VASP (again, by damped steps, as the Born charges had missed their sum rule) (102 atoms): 2,132 s on 16 vCPUs (AMD EPYC)."]}